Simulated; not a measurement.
{"formula": "KNbO3", "space_group": "Pm-3m", "property": "elastic stiffness", "method": {"name": "r²SCAN, from the stresses under strains of about 1% with the atoms relaxed, at 0 K", "program": "dft", "known_error": "In our tests of r²SCAN on semiconductors and insulators without moments, the bulk modulus was typically 6% from the measured one (167 crystals), and the shear modulus 4%, mostly too high (57)."}, "notes": ["The constants are the independent ones, in Voigt's notation.", "The first three moduli are a polycrystal's, as Hill's means of Reuss's and Voigt's bounds, and they give the sound speeds and the Debye temperature. The hydrostatic bulk modulus is a single crystal's, in the limit of zero pressure. The minimum conductivity is Cahill's estimate of what vibrations alone would carry in the same solid fully disordered, at high temperature, and isn't the crystal's.", "An elastically stable crystal can still have unstable vibrations.", "The remaining notes are on the crystal's structure and ground state.", "A measured crystal that otherwise matches it is reported with a distortion to a lower symmetry, which the calculated one lacks.", "The gap in r²SCAN is typically 20 to 30% too narrow, by our tests."], "values": {"bulk_modulus_GPa": 195, "shear_modulus_GPa": 125, "young_modulus_GPa": 310, "poisson_ratio": 0.24, "elastically_stable": true, "elastic_constants_GPa": {"C11": 425, "C12": 80.9, "C44": 101}, "density_g_per_cm3": 4.68, "hydrostatic_bulk_modulus_GPa": 195, "bulk_modulus_bounds_GPa": [195, 195], "shear_modulus_bounds_GPa": [121, 129], "universal_anisotropy_index": 0.34, "bulk_over_shear_modulus": 1.56, "young_moduli_along_x_y_z_GPa": [399, 399, 399], "linear_compressibilities_along_x_y_z_per_TPa": [1.71, 1.71, 1.71], "longitudinal_sound_speed_km_per_s": 8.8, "transverse_sound_speed_km_per_s": 5.17, "mean_sound_speed_km_per_s": 5.73, "debye_temperature_K": 730, "minimum_lattice_thermal_conductivity_W_per_m_K": 2.0}, "measured": ["The measured bulk modulus is 142 GPa, by x-ray diffraction, for the crystal whose published structure has space group Amm2 (quoted by Errandonea and Moya, arXiv:cond-mat/9707309, 1997).", "A bulk modulus that is fitted to volumes under pressure depends on how fast the fit lets it rise with pressure, and can be off by several per cent. At room temperature it also tends to lie below its value at 0 K.", "Measured: C11 255 GPa (cubic perovskite).", "Measured: C11 255 GPa (cubic, high-temperature cubic phase).", "Measured: C12 80 GPa (cubic, high-temperature cubic phase).", "Measured: C12 80 GPa (cubic perovskite).", "Measured: C44 90 GPa (cubic perovskite).", "Measured: C44 90 GPa (cubic, high-temperature cubic phase).", "Measured on KNbO3 (Amm2): bulk modulus 142 GPa (high-pressure X-ray diffraction).", "Measured on KNbO3 (orthorhombic, Amm2): bulk modulus 143 GPa (300 K, isothermal, Murnaghan fit up to 12 GPa, X-ray diffraction under pressure).", "Measured: density 4.634 g/cm³ (cubic perovskite, calculated from crystal structure)."], "structure": {"cell": {"a": 3.996}, "sites": [["K", "1a", 0, 0, 0], ["Nb", "1b", 0.5, 0.5, 0.5], ["O", "3c", 0, 0.5, 0.5]], "relaxed_in": "r²SCAN", "starting_structure": "a calculated one from the Materials Project"}, "ground_state": {"method": "r²SCAN", "program": "dft", "energy_above_hull_meV_per_atom": 9, "magnetic_order": "none"}, "notes_on_the_results": {"notes": ["The remaining notes are on the crystal's structure and ground state.", "The crystal lies 9 meV per atom above another structure of this formula, a measured one (COD 2310011) in space group Amm2."]}, "run_times": {"this_property": ["r²SCAN relaxation in a fixed cell for the elastic constants, 2 runs (5 atoms, 250 k-points, 1 step): 5 to 6 s each on 4 vCPUs (AMD EPYC)."]}}